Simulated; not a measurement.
{"series": "Core levels after adsorption of S on hydroxylated SiO₂", "what_changes": "its form and face", "about": "These values are gathered from the members' own records, and the series may have further members that aren't given here. A pair of members is compared in the methods that have both. The methods disagree on it if two put it in opposite orders, each by more than any stated margin, and it's otherwise too close to tell if one is within that margin. Signs are counted likewise. A percentage is null where the mean size is within the margin. Agreement between methods doesn't show that they're right.", "quantities": [{"quantity": "S 2p3/2 binding energy from the clean face's vacuum level, in eV", "methods_and_checks": ["Plane-wave PAW DFT in VASP 6.6.1, as the difference of total energies with and without a core hole, corrected on a surface for the hole's periodic images. Each functional takes the same structure, which r²SCAN+rVV10 in our DFT code relaxed, mostly from a learned potential's proposal. Each element's binding energies are tied to one measured line, so the functionals' agreement on their size shows little, and it's their changes between members that test them. The runs have a frozen core, and on our test molecules r²SCAN's 2p shifts of Al, Si, P and S were on average 6 to 7% larger than all-electron PySCF's, by up to 0.6 eV, and some metals' were off by as large a share or more. A small shift whose initial- and final-state parts nearly cancel can be off by a larger one. A member with unlike atoms of an element gives the sort that its note names. Unless the quantity names an element, that atom can be of another element from one member to the next, as the one that binds comes first. Outside metals each face has its own zero, its vacuum level, so a change of binding energy between faces includes that of their potentials, and spectra wouldn't show it as it stands. Members can differ in their site and coverage, and their own records have the known errors."], "members": [{"member": "α-quartz SiO₂(0001) with 9.7 geminal silanols per nm²", "note": "2p3/2 of S, bonded to O of the surface; its sort is unchecked against measurements", "r²SCAN": 168.04, "HSE06": 168.14, "PBEsol": 168.08}, {"member": "α-cristobalite SiO₂(101) with 4.9 single silanols per nm²", "note": "2p3/2 of S, bonded to O and Si of the surface; its sort is unchecked against measurements", "r²SCAN": 169.54, "HSE06": 169.66, "PBEsol": 169.5}, {"member": "amorphous SiO₂ with 4.1 OH per nm²", "note": "2p3/2 of S, bonded to O and Si of the surface; its sort is unchecked against measurements", "r²SCAN": 169.85, "HSE06": 169.97, "PBEsol": 169.79}], "agreement": {"margin": 0.1, "all methods": {"on_each_member's_sign": {"agree": 3, "disagree": 0}, "on_each_pair's_order": {"agree": 3, "disagree": 0}}, "HSE06 against r²SCAN": {"on_each_member's_sign": {"agree": 3, "disagree": 0}, "on_each_pair's_order": {"agree": 3, "disagree": 0}, "mean_difference": 0.113, "mean_absolute_difference_as_percent_of_the_mean_size": 0.1, "mean_absolute_difference_in_changes_between_members_as_percent_of_their_mean_size": 1.1}, "PBEsol against r²SCAN": {"on_each_member's_sign": {"agree": 3, "disagree": 0}, "on_each_pair's_order": {"agree": 3, "disagree": 0}, "mean_difference": -0.02, "mean_absolute_difference_as_percent_of_the_mean_size": 0.0, "mean_absolute_difference_in_changes_between_members_as_percent_of_their_mean_size": 5.5}}}, {"quantity": "shift from the substrate's own line, of a surface atom that the species has changed, in eV", "methods_and_checks": ["Plane-wave PAW DFT in VASP 6.6.1, as the difference of total energies with and without a core hole, corrected on a surface for the hole's periodic images. Each functional takes the same structure, which r²SCAN+rVV10 in our DFT code relaxed, mostly from a learned potential's proposal. Each element's binding energies are tied to one measured line, so the functionals' agreement on their size shows little, and it's their changes between members that test them. The runs have a frozen core, and on our test molecules r²SCAN's 2p shifts of Al, Si, P and S were on average 6 to 7% larger than all-electron PySCF's, by up to 0.6 eV, and some metals' were off by as large a share or more. A small shift whose initial- and final-state parts nearly cancel can be off by a larger one. A member with unlike atoms of an element gives the sort that its note names. Unless the quantity names an element, that atom can be of another element from one member to the next, as the one that binds comes first. Outside metals each face has its own zero, its vacuum level, so a change of binding energy between faces includes that of their potentials, and spectra wouldn't show it as it stands. Members can differ in their site and coverage, and their own records have the known errors."], "members": [{"member": "α-quartz SiO₂(0001) with 9.7 geminal silanols per nm²", "note": "1s of surface O bonded to H and Si, and to S of the species; its sort is unchecked against measurements", "r²SCAN": 1.51, "HSE06": 1.44, "PBEsol": 1.5}, {"member": "α-cristobalite SiO₂(101) with 4.9 single silanols per nm²", "note": "2p3/2 of surface Si bonded to 3 O, and to S of the species; its sort is unchecked against measurements", "r²SCAN": -0.46, "HSE06": -0.42, "PBEsol": -0.43}, {"member": "amorphous SiO₂ with 4.1 OH per nm²", "note": "1s of surface O bonded to Si, and to S of the species; its sort is unchecked against measurements", "r²SCAN": 0.27, "HSE06": 0.28, "PBEsol": 0.28}], "agreement": {"margin": 0.1, "all methods": {"on_each_member's_sign": {"agree": 3, "disagree": 0}, "on_each_pair's_order": {"agree": 3, "disagree": 0}}, "HSE06 against r²SCAN": {"on_each_member's_sign": {"agree": 3, "disagree": 0}, "on_each_pair's_order": {"agree": 3, "disagree": 0}, "mean_difference": -0.00667, "mean_absolute_difference_as_percent_of_the_mean_size": 5.4, "mean_absolute_difference_in_changes_between_members_as_percent_of_their_mean_size": 5.6}, "PBEsol against r²SCAN": {"on_each_member's_sign": {"agree": 3, "disagree": 0}, "on_each_pair's_order": {"agree": 3, "disagree": 0}, "mean_difference": 0.01, "mean_absolute_difference_as_percent_of_the_mean_size": 2.2, "mean_absolute_difference_in_changes_between_members_as_percent_of_their_mean_size": 2.0}}}]}